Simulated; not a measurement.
{"formula": "CrAs", "space_group": "Pnma", "property": "relaxed structure and ground state", "method": {"name": "optB86b-vdW", "program": "VASP 6.6.1", "in_general": "The crystal is relaxed with density functional theory in VASP, a plane-wave PAW code, using optB86b-vdW, a nonlocal van der Waals functional, with spin. DFT starts from a learned potential's guess (PET-MAD or PET-OMat) where that lies near the starting structure, and from the starting structure too where the guess goes far. A few collinear magnetic orders are tried wherever a moment survives, and the relaxation keeps the starting symmetry unless such an order lowers it. All this is at 0 K, for perfectly ordered crystals, without zero-point energy, spin–orbit coupling or a Hubbard U. VASP gives the energies, forces and stresses, and our own optimiser moves the atoms and the cell, with the stress corrected for the finite cutoff.", "caveats": ["This functional's exchange is a GGA's, which makes a magnetic insulator's gap far too narrow, or closes it. In our test rev-vdW-DF2 gave NiCl₂ 1.0 eV, where HSE06 gave 4.2."]}, "notes": ["This functional's exchange is a GGA's, which makes a magnetic insulator's gap far too narrow, or closes it. In our test rev-vdW-DF2 gave NiCl₂ 1.0 eV, where HSE06 gave 4.2."], "values": {"volume_Å3_per_atom": 15.06, "density_g_per_cm3": 7.0, "formation_energy_eV_per_atom": -0.202, "band_gap_eV": 0.0, "magnetic_order": "antiferromagnetic", "net_spin_moment_μB_per_formula_unit": 0.0, "largest_atomic_spin_moment_μB": 2.03}, "structure": {"cell": {"a": 5.509, "b": 3.598, "c": 6.08}, "sites": [["Cr", "4c", 0.0114, 0.25, 0.1978], ["As", "4c", 0.1956, 0.25, 0.5827]], "relaxed_in": "optB86b-vdW", "starting_structure": "a measured one from the Crystallography Open Database", "before_relaxation": {"space_group": "Pnma", "cell": {"a": 5.741, "b": 3.486, "c": 6.222}, "sites": [["Cr", "4c", 0.01, 0.25, 0.19], ["As", "4c", 0.2, 0.25, 0.58]]}}, "measured": ["Measured at an unlisted temperature: a = 5.741 Å, b = 3.486 Å and c = 6.222 Å (Wyckoff, Crystal Structures, volume 1, 1963; COD 9008929). The relaxed volume is 3.2% smaller. In the measured cell, the relaxed fractional coordinates put every atom within 0.05 Å of its measured place."], "notes_on_the_results": {"notes": ["Relaxed CrAs: space group Pnma, 8 atoms in the primitive cell, 15.06 Å³ per atom, 7.00 g/cm³", "Neighbours: Cr has 6 As at 2.44 to 2.55 Å and 4 Cr (2 at 2.83 and 2 at 3.01 Å) [CrAs₆ octahedron, angles 72 to 105°]. As has 6 Cr at 2.44 to 2.55 Å.", "Formation energy: −0.202 eV per atom, from antiferromagnetic bcc Cr (space group Im-3m) and grey As (space group R-3m).", "Magnetism: antiferromagnetic, with no net moment. Spins are opposed in all of the Cr–Cr pairs at 2.83 Å and in all at 3.01 Å. The spins form alternating (101) layers, 1.6 to 2.5 Å apart. The moments within atomic spheres, whose radii are about 0.4 of each atom's shortest bond and so grow with it, are Cr ±2.03 μB.", "This is the lowest state found from 15 collinear starts. On the structure relaxed from parallel spins, rougher runs with fewer k-points give the states these energies in meV per Cr, by the share of Cr–Cr pairs that are opposed: half at 2.85 Å, all at 3.23 Å and all at 5.64 Å, −26; half at 2.85 Å, all at 3.23 Å and none at 5.64 Å, −23; parallel, 0; this order (all at 2.85 Å, all at 3.23 Å and none at 5.64 Å), +4.1. With each relaxed and with the full k-points, this state lies 52 meV per Cr below parallel spins. The order that is lowest in the list ends 5.3 meV per Cr above this one. The list leaves out further states, from +29 up.", "This order ends lower than in the list, after a relaxation that strains the crystal by up to 2.4% and shifts atoms by up to 0.13 Å.", "Band gap (optB86b-vdW): none, so it is a metal. The density of states at the Fermi level, averaged over about 0.1 eV, is 0.41 per eV per atom."]}, "run_times": {"this_calculation": ["VASP, optB86b-vdW single point, 10 runs (8 atoms): from 58 s (180 k-points, light settings) to 4.0 min (384 k-points, spin-polarised) on 16 vCPUs, summing to 22 min.", "VASP, optB86b-vdW single point, 11 runs (16 atoms, spin-polarised): from 2.6 min (96 k-points, light settings) to 8.2 min (192 k-points) on 32 vCPUs, summing to 46 min.", "The learned potential PET-OMat, finite-difference Hessian to precondition DFT's relaxation, 4 runs: from 8 s (8 atoms) to 11 s (16 atoms) on 4 vCPUs (Intel Xeon), summing to 37 s.", "VASP, optB86b-vdW relaxation, 2 runs (8 atoms, 168 k-points, spin-polarised): 8.8 min (5 steps) and 11 min (6 steps) on 16 vCPUs (AMD EPYC).", "VASP, optB86b-vdW relaxation, 2 runs (16 atoms, spin-polarised): 12 min (84 k-points, 5 steps) and 27 min (90 k-points, 6 steps) on 32 vCPUs (AMD EPYC).", "VASP, optB86b-vdW single point with band energies (8 atoms, 384 k-points, bands at 176 k-points, spin-polarised): 6.2 min on 16 vCPUs (AMD EPYC).", "Together these used 58 vCPU-hours."]}}